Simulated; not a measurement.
{"formula": "CaNb2O3(PO4)2", "space_group": "C2/c", "property": "refractive index and optical absorption", "method": {"name": "r²SCAN by independent particles, moved to HSE06's gap, without excitons, local fields, phonons or spin–orbit coupling", "program": "dft", "known_error": "In our tests on 54 crystals with direct gaps over 1.2 eV, it missed the refractive index measured below the gap by 3% on average, while Abbe numbers were about a quarter too high, and absorption near the edge was often only half the measured."}, "notes": ["The onsets share the error of HSE06's gap. In our tests on 35 oxides of early transition metals to which it gave over 4 eV, HSE06's gap was always wider than the measured one, mostly an edge of absorption, by 1.0 eV on average.", "The remaining notes are on the crystal's structure and ground state.", "In a wide-gap oxide of Ti, V, Nb, Ta, Mo or W, the gap in r²SCAN is typically 0 to 15% below the measured edge of absorption, by our tests."], "values": {"refractive_index_at_long_wavelengths": 1.92, "electronic_permittivity": 3.67, "refractive_index_at_589_nm": 1.97, "refractive_index_at_589_nm_by_polarisation": {"along b": 1.95, "at 39° from c": 1.97, "at 35° from a": 2.0}, "birefringence_at_long_wavelengths": 0.037, "birefringence_at_589_nm": 0.048, "abbe_number": 23, "onset_of_direct_absorption_at_1_per_μm_eV": 4.37, "onset_above_band_gap_eV": 0.23, "onset_of_direct_absorption_at_10_per_μm_eV": 4.55, "direct_absorption_at_589_nm_per_μm": 0, "efficiency_of_an_ideal_solar_cell_0.5_μm_thick_by_direct_absorption_percent": 0.0}, "structure": {"cell": {"a": 14.952, "b": 10.811, "c": 5.231, "beta": 93.72}, "sites": [["Ca", "4e", 0, 0.106, 0.25], ["Nb", "8f", 0.1246, 0.3804, 0.2377], ["P", "8f", 0.1476, 0.1671, 0.7452], ["O", "4e", 0, 0.3327, 0.25], ["O", "8f", 0.0842, 0.0689, 0.6342], ["O", "8f", 0.1117, 0.4751, 0.9267], ["O", "8f", 0.1191, 0.2141, 0.006], ["O", "8f", 0.1495, 0.2752, 0.5526], ["O", "8f", 0.2439, 0.1155, 0.7862]], "relaxed_in": "r²SCAN", "starting_structure": "a calculated one from the Materials Project"}, "ground_state": {"method": "r²SCAN", "program": "dft", "energy_above_hull_meV_per_atom": 0, "magnetic_order": "none"}, "notes_on_the_results": {"notes": ["Every transition is moved up by 1.04 eV, which makes the least direct gap 4.17 eV, as in HSE06. The band gap in HSE06 is 4.15 eV, and without phonons nothing is absorbed between the two.", "The transition across r²SCAN's least direct gap, at Γ, is forbidden or nearly so: its Kane energy 2|p|²/m is under 0.01 eV. The first transition at that point whose mean Kane energy is 1 eV or more lies 0.40 eV higher.", "Some polarisation reaches 1 per μm at 4.22 eV, and at 4.39 eV all of them do, a spread of 0.17 eV. The first polarisation lies along b and the last at 20° from c, 90° apart. In between, the strongest absorption falls back to 0.95 per μm, at 4.32 eV.", "Up to 11 eV, the mean ε₂, smoothed, has peaks of 4.0 at 5.0 eV and 4.6 at 6.1 eV."]}, "run_times": {"this_property": ["HSE06 single point with band energies (32 atoms, 12 k-points, bands at 2 k-points): 26 s on 16 vCPUs (AMD EPYC).", "r²SCAN single point with independent-particle optics, 2 runs (32 atoms, 45 k-points): 20 s (1 k-point for the optics, 80 empty bands) and 3.8 min (122 empty bands) on 16 vCPUs.", "Together these used 73 vCPU-minutes."]}}